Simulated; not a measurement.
{"formula": "Sr12MgZn6", "space_group": "Im-3", "property": "Bader charges", "method": {"name": "r²SCAN, with Bader's analysis of the density", "program": "our DFT code", "known_error": "In our tests on over 100 crystals, our DFT code's and VASP's mean charges of an element differed by 0.01 e in the median, and by about 0.3 e at most, in perchlorates, where our DFT code's match a calculation with all the electrons."}, "notes": ["A Bader charge is not an oxidation state: in a salt it's usually smaller, and in an alloy it also counts how the atoms share the space.", "Our own script averages the atoms' charges, and gives any maximum of the density on a bond between two like atoms of a non-metal or metalloid to those atoms.", "The remaining notes are on the crystal's structure and ground state.", "r²SCAN can give a metal moments that are too large, or that the real one lacks, and can choose the wrong order."], "caution": "Some of these results are doubtful; see the notes after them.", "values": {"mean_charges_e": null}, "structure": {"cell": {"a": 11.371}, "sites": [["Sr", "24g", 0, 0.1864, 0.3009], ["Mg", "2a", 0, 0, 0], ["Zn", "12e", 0.1106, 0, 0.5]], "relaxed_in": "r²SCAN", "starting_structure": "a calculated one from the Alexandria database"}, "ground_state": {"method": "r²SCAN", "program": "our DFT code", "energy_above_hull_meV_per_atom": 21, "magnetic_order": "ferromagnetic"}, "notes_on_the_results": {"notes": ["A run for this analysis departs from the ground state's: a moment differs by 0.83 μB. So one of the two isn't converged, or they are in different states. For that reason its figures, which follow, don't count as the crystal's values.", "Bader charges, in e, as each element's mean: Sr +1.08, Mg −2.37 and Zn −1.64.", "The density has maxima away from the nuclei, whose 0.69 electrons per formula unit belong to no atom.", "The atoms' regions have mean volumes, in Å³, of: Sr 29.5, Mg 83.4 and Zn 46.9. They leave out 2% of the cell, where the density is under 0.001 electrons per bohr³ or belongs to no atom."]}, "run_times": {"this_property": ["Our DFT code, r²SCAN single point with Bader charges (19 atoms, 5×5×5 k-mesh, spin-polarised): 79 s on 16 vCPUs (AMD EPYC)."]}}